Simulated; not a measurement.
{"series": "Al in place of Rh at the grain boundaries of RhAl (CsCl type)", "what_changes": "the boundary", "about": "These values are gathered from the members' own records, and the series may have further members that aren't given here. A pair of members is compared in the methods that have both. The methods disagree on it if two put it in opposite orders, each by more than any stated margin, and it's otherwise too close to tell if one is within that margin. Signs are counted likewise. A percentage is null where the mean size is within the margin. Agreement between methods doesn't show that they're right.", "quantities": [{"quantity": "segregation energy, in eV: the guest's lowest form at the boundary less its lowest in the bulk, so negative where it's bound", "methods_and_checks": ["r²SCAN relaxations, from a learned potential's search, with the other methods as single points on those structures, scaled to their own lattices. They're at 0 K, with one guest in a small periodic cell. A guest is kept to its named sort of site, in the bulk too, though it may prefer another. In our tests on 6 cases in conducting compounds, twice the area moved the lowest segregation energy by 0.03 eV on average (3% of the mean size, and at most 0.05 eV), and the change in the work of separation by 0.02 eV on average (2% of the mean size, and at most 0.03 eV). Harder searches on other potentials found a form over 0.05 eV lower, in the bulk or at the boundary, in 1 of 20 random cases, and on the faces in 1 of 20. The wider cells were of NiAl, RuAl and TiN, the searches were in those, ZrN and TaN, and neither had a silicide or an antisite. Too few measurements could be compared to pass or fail our segregation energies in conducting compounds. Against the only one, a loosely measured free energy in NiAl, r²SCAN bound the guest too strongly, by 438% of the measured size."], "members": [{"member": "Σ3 (112)[1-10] symmetric tilt boundary", "r²SCAN": -1.3, "PBEsol": -1.26, "RPBE": -1.19}, {"member": "Σ5 (310)[001] symmetric tilt boundary", "r²SCAN": -2.02, "PBEsol": -2.0, "RPBE": -1.88}, {"member": "Σ3 (111)[1-10] symmetric tilt boundary", "r²SCAN": -1.8, "PBEsol": -1.84, "RPBE": -1.7}], "agreement": {"margin": 0.05, "all methods": {"on_each_member's_sign": {"agree": 3, "disagree": 0}, "on_each_pair's_order": {"agree": 3, "disagree": 0}}, "PBEsol against r²SCAN": {"on_each_member's_sign": {"agree": 3, "disagree": 0}, "on_each_pair's_order": {"agree": 3, "disagree": 0}, "mean_difference": 0.00667, "mean_absolute_difference_as_percent_of_the_mean_size": 2.0, "mean_absolute_difference_in_changes_between_members_as_percent_of_their_mean_size": 11.1}, "RPBE against r²SCAN": {"on_each_member's_sign": {"agree": 3, "disagree": 0}, "on_each_pair's_order": {"agree": 3, "disagree": 0}, "mean_difference": 0.117, "mean_absolute_difference_as_percent_of_the_mean_size": 6.8, "mean_absolute_difference_in_changes_between_members_as_percent_of_their_mean_size": 5.6}}}, {"quantity": "change in the ideal work of separation, in eV for each guest, when the boundary is parted into two free faces, with the guest in its lowest form on or just under either face", "methods_and_checks": ["r²SCAN relaxations, from a learned potential's search, with the other methods as single points on those structures, scaled to their own lattices. They're at 0 K, with one guest in a small periodic cell. A guest is kept to its named sort of site, in the bulk too, though it may prefer another. In our tests on 6 cases in conducting compounds, twice the area moved the lowest segregation energy by 0.03 eV on average (3% of the mean size, and at most 0.05 eV), and the change in the work of separation by 0.02 eV on average (2% of the mean size, and at most 0.03 eV). Harder searches on other potentials found a form over 0.05 eV lower, in the bulk or at the boundary, in 1 of 20 random cases, and on the faces in 1 of 20. The wider cells were of NiAl, RuAl and TiN, the searches were in those, ZrN and TaN, and neither had a silicide or an antisite. Too few measurements could be compared to pass or fail our changes to cohesion in conducting compounds. r²SCAN had the right sign for 0 of 2 guests that mechanical tests find to strengthen NiAl's boundaries, or for 2 of 2 with the guest left where the cut finds it. No other compound was checked."], "members": [{"member": "Σ3 (112)[1-10] symmetric tilt boundary", "r²SCAN": -1.57, "PBEsol": -1.69, "RPBE": -1.26}, {"member": "Σ5 (310)[001] symmetric tilt boundary", "r²SCAN": -1.96, "PBEsol": -2.07, "RPBE": -1.56}, {"member": "Σ3 (111)[1-10] symmetric tilt boundary", "note": "So its faces are metastable, and the value of a guest that disturbs them is unsure by up to about 0.3 eV. ", "r²SCAN": -1.78, "PBEsol": -1.84, "RPBE": -1.46}], "agreement": {"margin": 0.05, "all methods": {"on_each_member's_sign": {"agree": 3, "disagree": 0}, "on_each_pair's_order": {"agree": 3, "disagree": 0}}, "PBEsol against r²SCAN": {"on_each_member's_sign": {"agree": 3, "disagree": 0}, "on_each_pair's_order": {"agree": 3, "disagree": 0}, "mean_difference": -0.0967, "mean_absolute_difference_as_percent_of_the_mean_size": 5.5, "mean_absolute_difference_in_changes_between_members_as_percent_of_their_mean_size": 15.4}, "RPBE against r²SCAN": {"on_each_member's_sign": {"agree": 3, "disagree": 0}, "on_each_pair's_order": {"agree": 3, "disagree": 0}, "mean_difference": 0.343, "mean_absolute_difference_as_percent_of_the_mean_size": 19.4, "mean_absolute_difference_in_changes_between_members_as_percent_of_their_mean_size": 23.1}}}]}